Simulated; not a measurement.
{"formula": "InBi", "space_group": "P4/nmm", "property": "dilute substitutional solute", "of": {"solute": "Mo"}, "method": {"name": "r²SCAN+rVV10 supercell, relaxed in a fixed cell and corrected for its strain", "program": "dft", "known_error": "In pure non-magnetic metals, plain r²SCAN missed 22 measured heats of solution by 0.13 eV on average and up to 0.5, 32 changes of volume by 0.6 Å³ and up to 3.8, with transition metals' the worst, and 18 bindings with a vacancy by 0.07 eV and up to 0.2, and all three heats at saturation were 0.3 to 0.7 eV too high; no compound was checked."}, "notes": ["One atom of Mo took the place of one of In or Bi in a supercell of 48 atoms that repeats every 9.7 Å, and the atoms were relaxed in the fixed cell. Each of two unlike sites was calculated.", "The values leave out spin–orbit coupling.", "The remaining notes are on the crystal's structure and ground state.", "A real form can lie above another if it is made at high pressure or temperature. DFT can also misrank two forms, as r²SCAN puts rutile above anatase, and hcp Co above bcc."], "caution": "Some of these results are doubtful; see the notes after them.", "structure": {"origin_choice": 2, "cell": {"a": 4.863, "c": 5.157}, "sites": [["In", "2a", 0.75, 0.25, 0], ["Bi", "2c", 0.25, 0.25, 0.3667]], "relaxed_in": "r²SCAN+rVV10", "starting_structure": "a measured one from the Crystallography Open Database"}, "values": {"replaces": "In", "heat_of_solution_from_its_element_eV": 2.62, "chemical_potential_of_the_replaced_atom_for_that_heat_from_its_element_eV": -0.05, "heat_of_solution_at_saturation_eV": 2.62, "change_of_volume_Å3_per_solute_atom": -4.8, "solute_moment_μB": 2.0}, "ground_state": {"method": "r²SCAN+rVV10", "program": "dft", "energy_above_hull_meV_per_atom": 12, "magnetic_order": "none"}, "notes_on_the_results": {"notes": ["Its heat of solution on In is 2.62 eV, counted from bcc Mo (space group Im-3m). That is for the growth of the host that favours the solute most, with a chemical potential, counted from the element at 0 K, of −0.05 eV for In, in equilibrium with elemental Bi. The heat would be 2.97 eV on Bi, in the growth that favours each. So those differences needn't be site preferences. The Mo prefers the site of In to that of Bi by 0.40 eV where the host is grown poorest in In, and the site of In to that of Bi by 0.29 eV where it is poorest in Bi. None of the compounds of Mo that were calculated would form first in that growth, so the heat at saturation is the same. The higher the heat at saturation, the less dissolves.", "With the Mo on In, relaxing moves the nearest atoms: 4 Bi by between 0.64 Å inwards and 0.16 Å outwards; 4 In by 0.03 Å inwards. The Mo ends 0.64 Å off the site, and as nearest neighbours has 5 Bi at 2.88 to 3.39 Å and 2 In at 3.41 Å. By the cell's stress and the host's bulk modulus, each atom of Mo would shrink the crystal by 4.8 Å³, or 16% of a mean atom's volume. The Mo has a moment of 2.03 μB. A real solute's may fluctuate or be screened, which this calculation can't show, and its size and heat depend on it. The cell has a net moment of 2.08 μB, along the solute's.", "On Bi the Mo would change the volume by −21.0 Å³, has a moment of 2.70 μB, and has 4 In at 3.03 Å and 4 Bi at 3.29 Å.", "No site between the atoms was calculated. Each cell was relaxed again after the Mo had been pushed 0.3 Å off its place, so that no symmetry could hold it. That lowered the cell's energy by 0.05 eV for the lone Mo on In, and the results above are for that form. A lower form may still have been missed. Zero-point motion and the entropy of vibrations are left out.", "The remaining notes are on the crystal's structure and ground state.", "Its cell's c ends 8% longer than in the measured structure from which it began, which is beyond the usual error.", "The crystal lies 12 meV per atom above another structure of this formula, one from the Materials Project in space group F-43m.", "Spin–orbit coupling takes the ground state's density of states at the Fermi level from 0.23 to 0.16 per eV per atom."]}, "run_times": {"this_property": ["Choice of a supercell: 4 s on 16 vCPUs (AMD EPYC).", "r²SCAN+rVV10 single point (4 atoms, 1,200 k-points): 11 s on 4 vCPUs (AMD EPYC).", "r²SCAN+rVV10 single point, 2 runs (4 atoms, 1,200 k-points): 13 to 14 s each on 4 vCPUs (AMD EPYC).", "r²SCAN+rVV10 single point, 6 runs (48 atoms, spin-polarised): from 57 s (18 k-points) to 8.8 min (100 k-points) on 16 vCPUs (AMD EPYC), summing to 19 min.", "r²SCAN+rVV10 relaxation in a fixed cell, 9 runs (48 atoms, 18 k-points): from 37 s (4 steps) to 4.5 min (spin-polarised, 7 steps) on 16 vCPUs (AMD EPYC), summing to 16 min.", "Together these used 9.5 vCPU-hours.", "Its runs, timed or not, include those on the perfect crystal, but not any shared ones behind its elements' energies and its competing phases."]}}